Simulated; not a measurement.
{"fragment": "TiI4", "formula": "TiI4", "covered_by": "Al*, 24 in the cell, or 17.5 a nm²", "face": "γ-TiAl(110)", "about": "Part of a network of reactions for the thermal atomic layer deposition of TiAl on itself. The slab was cut from the crystal at rev-vdW-DF2's lattice (a = 2.808, c = 4.064 Å), and is 8.4 Å thick, with its lowest 57% of atoms held and Al outermost. Its indices are those of the usual four-atom cell, whose a is √2 times that one. In rev-vdW-DF2 it had the lowest surface energy, by only 1 to 3%, of 8 endings of 5 low-index faces that aren't polar, each in its smallest cell, at chemical potentials midway between those of the film's equilibria with its two neighbouring solids. In rev-vdW-DF2's tests of this slab with Cl, CO and an adatom, a finer k-mesh than the energies' moved an energy of adsorption by up to 0.02 eV (1.3%), a wider cell (where the site was the same) by 0.02 eV (1.4%), and more held layers by 0.09 eV (6.0%), where the percentages are of those energies' mean size. The film is taken to be this form of the crystal, though it may grow in another, or be amorphous. The clean slab has no moment in rev-vdW-DF2, but r²SCAN+rVV10 has a magnetic state that is 5 meV an atom lower, which isn't used.", "method": "Plane-wave PAW DFT in our DFT code. rev-vdW-DF2 made the structures and vibrations, from starts that learned potentials proposed, and r²SCAN+rVV10, optB88-vdW and RPBE are single points on those structures. optB88-vdW is close kin to rev-vdW-DF2, so their agreement shows little. RPBE has no dispersion, so it binds large fragments too weakly, to the slab and to each other. A star marks what is adsorbed. Energies are electronic, with no zero-point energy unless they say so. PET-MAD ran with D3 dispersion. The slab is Al48Ti36, with its lowest 48 atoms held, in a cell of 1.37 nm² by 27.5 Å, with a dipole correction. Its k-mesh is 2×2 shifted for structures and 3×3 for energies, which are extrapolated from a Gaussian smearing of 0.2 eV. Each energy had a search for lower electronic states. rev-vdW-DF2's also tested for a magnet, and the other methods have spin only where it found one. In a bond or a structure the slab's atoms are marked (s) and the layer's (l), and z is from the slab's highest atom under the layer alone. Atoms count as bonded within 1.22 times the sum of their covalent radii plus 0.1 Å, and hollows of different stacking aren't told apart. Wavenumbers are with the slab held still, so by the reduced mass the stretch of a bond to one of its atoms is too low, by up to about half where that atom is much the lighter. The layer is held still too, so the stretch of a heavy atom's bond to one of its light atoms can be several times too low. The layer serves as the surface. Its atoms stay near their places in the lowest arrangement found in which all touch the slab, and none of the slab's moves by over about 1.8 Å. Each energy is taken against that layer alone. Whatever the equation names is added to the whole layer. Whether such a layer would form, or last at a process's temperature, isn't tested here.", "the_layer_alone_in_rev-vdW-DF2": {"copies_by_their_bonds": {"Al to 4 Al and 1 Ti": 12, "Al to 1 Al": 12}, "contacts_of_bonding_length_between_copies": {"Al–Al": 72}}, "known_errors": ["Against 9 binding energies of H, O and small molecules on Ru, Rh and Ir, derived from measurements, the mean absolute error was 0.33 eV (29% of the mean size) in rev-vdW-DF2, 0.49 (43%) in r²SCAN+rVV10, 0.33 (29%) in optB88-vdW and 0.29 (25%) in RPBE. In rev-vdW-DF2, all of them were too strong. RPBE's error is mostly that of NH₃ and two alkanes, which it binds too weakly or not at all. In rev-vdW-DF2, 7 differences between them of over 0.2 eV (0.61 on average) were 25% off, and 100% had the right sign. So rev-vdW-DF2 missed our pass mark (0.2 eV and 25%, with differences under 50% off and 85% right in sign). Trends between faces are barely tested. No measured case had a halogen, a precursor or a large ligand, or was on Mo or a compound.", "In all 26 whole reactions that were checked against tabulated enthalpies (of metal halides, carbonyls and RuO₄), all four methods put the way from the gaseous precursor to the film too far uphill, by a mean 1.6 to 1.9 eV a molecule (47% to 57% of the mean size). Their spread doesn't show this error, and how it's shared among the steps is unknown.", "That check is of clean faces. Among spectators only two values were checked, water's binding among O on Ru and CO's barrier to burning among O on Rh (with 0.44 of a layer, against the measured 0.5), and the mean absolute error was 0.18 eV (20% of the mean size) in rev-vdW-DF2, 0.33 (37%) in r²SCAN+rVV10, 0.18 (21%) in optB88-vdW and 0.27 (30%) in RPBE. These are too few for a pass.", "A lower arrangement may exist. A fragment that is no step's reactant has seldom had such a start.", "Of 161 random states and tops on covered faces, a search twice as long from another seed found one lower by over 0.1 eV for 29 (18%), by 1.12 eV at most, and only a higher one for 25. It found one for 1 of the 2 that had none.", "In 14 random cases with no spin in the narrower cells, VASP's r²SCAN+rVV10 gave the saddles' heights over their two ends within 0.008 eV of this program's on average (1.0% of their mean size), and 0.04 eV at worst."], "search": "The learned potential PET-MAD relaxed 112 starts, and then 96 changes to the lowest. The starts brought the free molecule down onto the layer, and as that could bond its centre to the surface, 72 more were docked. Another learned potential relaxed the lowest again, with more starts. DFT relaxed 5 of the proposed structures.", "reaction": "TiI4(g) → TiI4*", "its_energy_eV": {"covered": {"rev-vdW-DF2": -2.07, "r²SCAN+rVV10": -2.27, "optB88-vdW": -2.03, "RPBE": -0.59, "range": "1.68 eV, 97% of their mean size (0.24 eV without RPBE)", "signs": "agree"}, "clean": {"rev-vdW-DF2": -0.99, "r²SCAN+rVV10": -0.96, "optB88-vdW": -1.12, "RPBE": -0.17}}, "rise_from_the_clean_face_eV": {"rev-vdW-DF2": -1.08, "r²SCAN+rVV10": -1.32, "optB88-vdW": -0.91, "RPBE": -0.41, "range": "0.91 eV, 98% of their mean size (0.41 eV without RPBE)", "signs": "agree"}, "in_rev-vdW-DF2": {"bonded": "Ti to 5 Al; I to 2 Al (×2); I to 1 Al (×2)", "bonded_on_the_clean_face": "I to 1 Al (×3)", "bonds_to_the_slab_Å": {"Ti1–Al(l)": [2.71, 2.71, 2.77, 3.18, 3.22], "I2–Al(l)": [2.83, 2.89], "I3–Al(l)": [2.68], "I4–Al(l)": [2.68], "I5–Al(l)": [2.83, 2.89]}, "own_bonds_Å": {"Ti1–I2": 3.04, "Ti1–I3": 2.95, "Ti1–I4": 2.95, "Ti1–I5": 3.06}, "bader_charge_e": -1.58, "bader_charges_e": {"Ti1": 1.04, "I2": -0.65, "I3": -0.66, "I4": -0.66, "I5": -0.65}, "work_function_eV": {"the_layer_alone": 4.44, "with_it": 4.37}, "moment_of_the_cell_μB": 1.0, "structure_Å": "Ti1 0.00 0.00 4.12; I2 -1.96 2.10 5.13; I3 -1.89 -1.77 5.53; I4 1.93 -1.73 5.53; I5 1.95 2.14 5.13; Al(l) 2.02 -2.12 2.87; Al(l) -2.03 -2.16 2.88; Al(l) -2.16 0.66 2.63; Al(l) 2.15 0.70 2.63; Al(l) -0.01 -0.76 1.46; Al(l) -2.03 3.70 2.80; Al(l) 2.02 3.76 2.82"}, "notes": ["TiI4* is bound differently on the clean face (I to 1 Al (×3)), so the two faces' values are of unlike states."], "doubts": ["Some of these results are doubtful; see the notes after them."], "notes_on_the_results": {"doubts": ["TiI4* has a moment, but r²SCAN+rVV10 would make the whole slab a magnet. So that method ran without spin, and its energy includes rev-vdW-DF2's change with spin, of -0.02 eV.", "In rev-vdW-DF2 3 of 5 starts of TiI4* didn't stay as they were. The lowest of those became TiI3* + I*, 0.31 eV below the given state, which may be short-lived.", "On PET-MAD 15 of 112 starts of TiI4* broke up, so it may split as it lands. Its state is only the lowest that stayed whole.", "TiI4* on the clean face has a moment, but r²SCAN+rVV10 would make the whole slab a magnet. So that method ran without spin, and its energy includes rev-vdW-DF2's change with spin, of -0.06 eV.", "TiI4* on the clean face has a moment in RPBE that differs from rev-vdW-DF2's by over 2 μB, so that energy may include the slab's own magnetism."]}, "run_times": ["a search for a fragment's layers with the learned potential PET-MAD (114 atoms): 3,559 s on 16 vCPUs (AMD EPYC).", "anneals by molecular dynamics, and relaxations with a learned potential, and not DFT (108 atoms): 106 s on one shared H100.", "relaxations with a learned potential, and not DFT, 2 runs (108 to 113 atoms): 1 to 27 s each on one shared H100.", "rev-vdW-DF2 relaxation of a slab in our DFT code, 7 runs (108 to 113 atoms): 40 to 1,509 s each on 16 vCPUs (AMD EPYC, Intel Xeon).", "rev-vdW-DF2 single point on a slab in our DFT code, with a search for lower electronic states, 4 runs (108 to 113 atoms): 56 to 735 s each on 16 vCPUs (Intel Xeon).", "a search for a fragment's poses with the learned potential PET-MAD (113 atoms): 1,219 s on 16 vCPUs (AMD EPYC).", "r²SCAN+rVV10 single point on a slab in our DFT code, with a search for lower electronic states, 2 runs (108 to 113 atoms): 217 to 603 s each on 16 vCPUs (AMD EPYC, Intel Xeon).", "optB88-vdW single point on a slab in our DFT code, with a search for lower electronic states (108 atoms): 52 s on 16 vCPUs (AMD EPYC).", "RPBE single point on a slab in our DFT code, with a search for lower electronic states (108 atoms): 77 s on 16 vCPUs (Intel Xeon).", "rev-vdW-DF2 single point on a slab in our DFT code, with a search for lower electronic states, 2 runs (113 atoms): 246 to 399 s each on 32 vCPUs (AMD EPYC, Intel Xeon).", "rev-vdW-DF2 force constants of an adsorbate by finite differences in our DFT code (113 atoms): 988 s on 16 vCPUs (AMD EPYC).", "optB88-vdW single point on a slab in our DFT code, with a search for lower electronic states (113 atoms): 233 s on 32 vCPUs (AMD EPYC).", "RPBE single point on a slab in our DFT code, with a search for lower electronic states (113 atoms): 180 s on 32 vCPUs (AMD EPYC)."]}